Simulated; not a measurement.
{"formula": "Fe2(TeO3)3", "space_group": "Pnma", "property": "Bader charges", "method": {"name": "r²SCAN+U (U = 2.5 eV on Fe), with Bader's analysis of the density", "program": "our DFT code", "known_error": "In our tests on over 100 crystals, our DFT code's and VASP's mean charges of an element differed by 0.01 e in the median, and by about 0.3 e at most, in perchlorates, where our DFT code's match a calculation with all the electrons."}, "notes": ["A Bader charge is not an oxidation state: in a salt it's usually smaller, and in an alloy it also counts how the atoms share the space.", "Our own script averages the atoms' charges, and gives any maximum of the density on a bond between two like atoms of a non-metal or metalloid to those atoms.", "The values leave out spin–orbit coupling.", "The remaining notes are on the crystal's structure and ground state.", "A crystal with this formula and space group has been made, but this one began from another, predicted structure, and needn't have the same arrangement of atoms.", "In our tests on oxides, the gap in r²SCAN with a U missed measured ones by 0.5 eV on average, and was about as often too wide as too narrow.", "r²SCAN+U can choose the wrong magnetic order, or give one to a crystal that really has none."], "values": {"mean_charges_e": {"Fe": 1.96, "Te": 2.42, "O": -1.24}, "mean_basin_volumes_Å3": {"Fe": 8.0, "Te": 16.3, "O": 13.4}}, "structure": {"cell": {"a": 7.875, "b": 17.815, "c": 5.299}, "sites": [["Fe", "8d", 0.2016, 0.0646, 0.2057], ["Te", "4c", 0.1612, 0.25, 0.2772], ["Te", "8d", 0.1173, 0.6259, 0.1855], ["O", "4c", 0.3715, 0.25, 0.4579], ["O", "8d", 0.045, 0.5708, 0.8868], ["O", "8d", 0.1662, 0.1226, 0.5233], ["O", "8d", 0.1846, 0.5356, 0.3758], ["O", "8d", 0.2224, 0.1709, 0.0487]], "relaxed_in": "r²SCAN+U (U = 2.5 eV on Fe)", "starting_structure": "a calculated one from the Materials Project"}, "ground_state": {"method": "r²SCAN+U", "program": "our DFT code", "energy_above_hull_meV_per_atom": 1, "magnetic_order": "antiferromagnetic"}, "run_times": {"this_property": ["Our DFT code, r²SCAN+U single point with Bader charges (56 atoms, 64 k-points, spin-polarised): 4.3 min on 16 vCPUs (Intel Xeon)."]}}